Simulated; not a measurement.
{"formula": "TiAuZn2", "space_group": "F-43m", "property": "Mössbauer parameters", "of": {"nucleus": "197Au"}, "method": {"name": "r²SCAN", "program": "dft", "known_error": "In our tests on ten salts, and no alloy, its splittings missed the measured ones by 0.4 mm/s on average, and by as much where they were small."}, "notes": ["The parameters are for atoms at rest. They are calculated with harder PAW data than usual. Velocities are for the γ ray of 77.3 keV.", "The line was fitted to shifts from −1.47 to +2.45 mm/s, so one outside that range may be further off.", "The values leave out spin–orbit coupling."], "structure": {"cell": {"a": 6.261}, "sites": [["Ti", "4a", 0, 0, 0], ["Au", "4c", 0.25, 0.25, 0.25], ["Zn", "4b", 0.5, 0.5, 0.5], ["Zn", "4d", 0.75, 0.75, 0.75]], "relaxed_in": "r²SCAN", "starting_structure": "a calculated one from the Open Quantum Materials Database"}, "values": {"sites": {"Au": {"isomer_shift_mm_per_s": null, "quadrupole_splitting_mm_per_s": 0}}}, "ground_state": {"method": "r²SCAN", "program": "dft", "energy_above_hull_meV_per_atom": 46, "magnetic_order": "none"}, "notes_on_the_results": {"notes": ["At Au the isomer shift comes out as +4.44 mm/s.", "By Löwdin's projections, Au's d orbitals hold 9.61 electrons. These counts move charge from anions to cations, so they compare only between sites with like neighbours, and to about 0.03 electron.", "The isomer shift is against a source in Pt, from the density at the nucleus by a straight line that is fitted to the measured shifts of 12 sites. It misses those by nearly a fifth of their range, so the shift isn't given as a value."]}, "run_times": {"this_property": ["r²SCAN single point with electric field gradients, 2 runs (4 atoms, 800 eV cutoff): 34 s (19×19×19 k-mesh) and 68 s (25×25×25 k-mesh) on 4 vCPUs (AMD EPYC).", "r²SCAN single point (4 atoms, 15×15×15 k-mesh): 15 s on 4 vCPUs (AMD EPYC).", "Together these used 7.8 vCPU-minutes."]}}